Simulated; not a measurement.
{"formula": "Cs2BH4", "space_group": "P2_1/m", "property": "Bader charges", "method": {"name": "r²SCAN+rVV10, with Bader's analysis of the density", "program": "our DFT code", "known_error": "In our tests on over 100 crystals, our DFT code's and VASP's mean charges of an element differed by 0.01 e in the median, and by about 0.3 e at most, in perchlorates, where our DFT code's match a calculation with all the electrons."}, "notes": ["A Bader charge is not an oxidation state: in a salt it's usually smaller, and in an alloy it also counts how the atoms share the space.", "Our own script averages the atoms' charges, and gives any maximum of the density on a bond between two like atoms of a non-metal or metalloid to those atoms.", "Electrons between the atoms, as in an electride, count as an atom's unless the density has a maximum there."], "values": {"mean_charges_e": {"Cs": 0.59, "B": 1.79, "H": -0.68}, "mean_basin_volumes_Å3": {"Cs": 62.4, "B": 4.3, "H": 12.9}, "electrons_outside_the_atoms_per_formula_unit": 0.26}, "structure": {"cell": {"a": 8.79, "b": 5.107, "c": 9.578, "beta": 107.32}, "sites": [["Cs", "2e", 0.0057, 0.25, 0.2607], ["Cs", "2e", 0.4907, 0.25, 0.7351], ["B", "2e", 0.7527, 0.25, 0.5015], ["H", "2e", 0.7086, 0.25, 0.3673], ["H", "2e", 0.899, 0.25, 0.5457], ["H", "4f", 0.2986, 0.5535, 0.4538]], "relaxed_in": "r²SCAN+rVV10", "starting_structure": "a calculated one from the Alexandria database"}, "ground_state": {"method": "r²SCAN+rVV10", "program": "our DFT code", "energy_above_hull_meV_per_atom": 28, "magnetic_order": "none"}, "notes_on_the_results": {"notes": ["The density has maxima away from the nuclei, whose 0.26 electrons per formula unit belong to no atom.", "The basins leave out 12% of the cell, where the density is under 0.001 electrons per bohr³ or belongs to no atom."]}, "run_times": {"this_property": ["Our DFT code, r²SCAN+rVV10 single point with Bader charges (14 atoms, 240 k-points): 8 s on 16 vCPUs (AMD EPYC)."]}}